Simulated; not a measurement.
{"material": "amorphous C₈₉Si₁₁ at 3.115 g/cm³", "nominal_atomic_percent": {"C": 89.0, "Si": 11.0}, "how_its_cells_were_made": "Learned potentials (NEPs) cooled 6 melts of about 100 atoms (starting temperature 4800 to 5500 K) at 43 to 720 K/ps, at the stated density. Of several coolings of each, the amorphous one of lowest energy was annealed by the learned potential PET-MAD. The amorphous ones were 6 from NEP89. VASP, in r²SCAN+rVV10 without spin, then relaxed each glass's atoms at 0 K. Springs hindered gas molecules from forming while it was hot. The density is an input. So fast a quench leaves far more dangling bonds than a real film has, and the composition may really crystallise or unmix.", "cells": 6, "density": {"method": "It's an input.", "g_per_cm3": 3.11}, "pressure": {"method": "The static pressure at that density, in r²SCAN+rVV10 by our DFT code.", "known_error": "It was within 1.5 GPa of VASP's in 19 films. It depends on the quench, and isn't a prediction of a deposited film's stress.", "gpa": 5.8}, "thermal_conductivity": {"method": "Calculated by the harmonic theory of Allen and Feldman, in r²SCAN+rVV10 without spin, by our plane-wave PAW DFT code. That relaxed each cell's atoms again at its volume, to 0.003 eV/Å, and found its force constants by perturbation theory, at 500 eV and the k-point (¼, ¼, ¼). They were interpolated to 4×4×4 wavevectors, with the long-ranged forces of the Born charges. Those forces are left out in cells 1, 2, 3, 4 and 5, where the filled and empty levels at that k-point, which may be a defect's, lie within 0.5 eV, and the levels there are smeared by 0.05 eV. A mode's diffusivity sums its couplings to the others by the heat flux, and we gave that sum's delta function a Gaussian's standard deviation of 2.7 meV, which is four spacings of the lower half of the modes. The modes have Bose–Einstein statistics, and the structure is frozen at every temperature. Anharmonicity, the long free paths of sound waves, any electrons' heat and a film's interfaces are left out.", "known_error": "It failed its check, and can read far too low. For 17 films of silicon nitride, silicon and carbon at room temperature, it gave a median 0.7 of the measured value, and 0.4 to 1.0 for eight in ten. It told them apart no better than one constant does. Hydrogenated silicon came out at a third of the measured value, and a bulk diamond-like carbon at under a tenth. Three carbon films read 0.8 to 1.5 at room temperature, and 0.4 to 0.9 at 100 K.", "numerical_tests": "In tests on ten networks' cells, more k-points moved the value at 300 K by 1% or less, and the Born charges' forces by up to 3%. Twice the atoms raised silicon's by 11%. VASP's force constants, with our own sum, agreed within about 1% in one cell.", "cautions": ["Some of these results are doubtful; see the notes after them."], "at_300_k_w_per_m_k": 1.67, "its_standard_error_over_the_cells": 0.01, "by_cell_at_300_k_w_per_m_k": {"1": 1.71, "2": 1.63, "3": 1.72, "4": 1.65, "5": 1.65, "6": 1.68}, "thermal_diffusivity_at_300_k_mm2_per_s": 0.788, "by_temperature_w_per_m_k": {"100 K": 0.419, "150 K": 0.77, "200 K": 1.11, "250 K": 1.42, "300 K": 1.67, "400 K": 2.05, "500 K": 2.3, "600 K": 2.46}, "notes_on_the_results": {"cautions": ["In cells 1, 2, 3 and 6, halving or doubling the Gaussian changes the value at 300 K by 11 to 15%.", "In every cell, halving or doubling the Gaussian changes the value at 100 K by 31 to 45%."]}}, "minimum_thermal_conductivity": {"method": "Cahill and Pohl's formula, for comparison, with the speeds of sound from Voigt's averages of VASP's r²SCAN+rVV10 elastic constants. For those a learned potential proposed how the ions follow a strain.", "known_error": "For 17 films, the value at 300 K was a median 0.75 of the measured one, and 0.55 to 1.5 for eight in ten. It told them apart no better than one constant does.", "longitudinal_and_transverse_speeds_km_per_s": [13.8, 8.58], "at_300_k_w_per_m_k": 1.9, "at_high_temperature_w_per_m_k": 4.6}, "thermodynamics": {"method": "Our harmonic sums over the same r²SCAN+rVV10 modes of our DFT code, at constant volume.", "known_error": "They weren't checked against measurements. They leave out anharmonicity, expansion, the glass transition and the configurational entropy.", "heat_capacity_j_per_g_k": {"100 K": 0.0857, "150 K": 0.213, "200 K": 0.366, "250 K": 0.527, "300 K": 0.682, "400 K": 0.95, "500 K": 1.15, "600 K": 1.3}, "vibrational_entropy_at_300_k_j_per_k_and_mole_of_atoms": 5.22, "zero_point_energy_mev_per_atom": 154.0}, "vibrations": {"method": "Our sums over the same harmonic r²SCAN+rVV10 modes and Allen–Feldman diffusivities of our DFT code, with the cells pooled. A participation ratio is 1 where all atoms share a mode's energy equally.", "known_error": "They weren't checked against measurements. In four cells of various glasses, VASP's wavenumbers agreed within about 5 cm⁻¹ (root mean square). So small a cell describes the lowest band poorly, and overstates a localised mode's participation ratio.", "columns": ["per cent of the modes", "their mean diffusivity in mm²/s", "per cent of the conductivity at 300 K", "their mean participation ratio at Γ", "per cent of the infrared intensity at Γ, by the Born charges of cell 6"], "by_wavenumber_per_cm": {"0 to 100": [0.1, 5.56, 2.7, 0.03, 0.0], "100 to 200": [1.4, 3.217, 14.1, 0.11, 0.0], "200 to 300": [4.6, 1.192, 16.3, 0.22, 6.4], "300 to 400": [7.3, 0.821, 16.0, 0.29, 6.9], "400 to 500": [7.7, 0.756, 13.5, 0.39, 8.6], "500 to 600": [8.4, 0.731, 12.0, 0.49, 7.3], "600 to 700": [9.0, 0.654, 9.3, 0.49, 8.2], "700 to 800": [9.3, 0.585, 6.9, 0.49, 9.1], "800 to 900": [9.2, 0.487, 4.4, 0.43, 10.8], "900 to 1000": [9.4, 0.352, 2.5, 0.37, 9.5], "1000 to 1100": [9.5, 0.246, 1.3, 0.34, 9.6], "1100 to 1200": [8.8, 0.152, 0.6, 0.29, 5.5], "1200 to 1300": [6.7, 0.083, 0.2, 0.18, 4.9], "1300 to 1400": [3.3, 0.036, 0.0, 0.09, 3.0], "1400 to 1500": [2.3, 0.016, 0.0, 0.06, 6.4], "1500 to 1600": [1.8, 0.01, 0.0, 0.04, 1.4], "1600 to 1700": [1.1, 0.004, 0.0, 0.03, 2.4], "1700 to 1800": [0.1, 0.0, 0.0, 0.03, 0.0]}}, "run_times": ["r²SCAN+rVV10 relaxation, perturbation theory and Allen–Feldman sums in our DFT code, 5 runs (100 atoms): 274 to 325 s each on 16 vCPUs (AMD EPYC).", "r²SCAN+rVV10 relaxation, perturbation theory with a field and Allen–Feldman sums in our DFT code (100 atoms): 412 s on 16 vCPUs (AMD EPYC)."]}